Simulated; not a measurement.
{"formula": "TlCuZrSe2S", "space_group": "Cmcm", "property": "elastic stiffness", "method": {"name": "r²SCAN, from the stresses under strains of about 1% with the atoms relaxed, at 0 K", "program": "dft", "known_error": "In our tests of r²SCAN on semiconductors and insulators without moments, the bulk modulus was typically 6% from the measured one (167 crystals), and the shear modulus 4%, mostly too high (57)."}, "notes": ["The constants are the independent ones, in Voigt's notation, with x along a and y in the plane of a and b.", "The first three moduli are a polycrystal's, as Hill's means of Reuss's and Voigt's bounds, and they give the sound speeds and the Debye temperature. The hydrostatic bulk modulus is a single crystal's, in the limit of zero pressure. The minimum conductivity is Cahill's estimate of what vibrations alone would carry in the same solid fully disordered, at high temperature, and isn't the crystal's.", "An elastically stable crystal can still have unstable vibrations.", "The values leave out spin–orbit coupling.", "The remaining notes are on the crystal's structure and ground state.", "r²SCAN puts Cu's and Ag's filled d levels too high, so such a compound's gap is typically 0.6 to 1.1 eV too narrow, and can close."], "values": {"bulk_modulus_GPa": 44.4, "shear_modulus_GPa": 27.8, "young_modulus_GPa": 69.0, "poisson_ratio": 0.24, "elastically_stable": true, "elastic_constants_GPa": {"C11": 105, "C12": 22.2, "C13": 19.0, "C22": 54.6, "C23": 23.1, "C33": 137, "C44": 19.9, "C55": 31.3, "C66": 20.6}, "density_g_per_cm3": 6.6, "hydrostatic_bulk_modulus_GPa": 41.5, "bulk_modulus_bounds_GPa": [41.5, 47.2], "shear_modulus_bounds_GPa": [25.8, 29.8], "universal_anisotropy_index": 0.93, "bulk_over_shear_modulus": 1.6, "young_moduli_along_x_y_z_GPa": [95.3, 47.2, 126], "linear_compressibilities_along_x_y_z_per_TPa": [5.77, 14.2, 4.11], "longitudinal_sound_speed_km_per_s": 3.51, "transverse_sound_speed_km_per_s": 2.05, "mean_sound_speed_km_per_s": 2.28, "debye_temperature_K": 238, "minimum_lattice_thermal_conductivity_W_per_m_K": 0.52}, "structure": {"cell": {"a": 3.831, "b": 14.535, "c": 9.926}, "sites": [["Tl", "4c", 0, 0.2625, 0.25], ["Cu", "4c", 0, 0.5342, 0.25], ["Zr", "4a", 0, 0, 0], ["Se", "8f", 0, 0.372, 0.5496], ["S", "4c", 0, 0.9439, 0.25]], "relaxed_in": "r²SCAN", "starting_structure": "a calculated one from the Open Quantum Materials Database"}, "ground_state": {"method": "r²SCAN", "program": "dft", "energy_above_hull_meV_per_atom": 0, "magnetic_order": "none"}, "run_times": {"this_property": ["r²SCAN relaxation in a fixed cell for the elastic constants, 7 runs (12 atoms, 270 k-points): from 16 s (1 step) to 57 s (5 steps) on 16 vCPUs, summing to 3.7 min."]}}